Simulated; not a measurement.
{"formula": "CaBiSe2F", "space_group": "P4/nmm", "property": "one free layer's structure and bands, and the energy to peel it off the crystal", "method": {"name": "r²SCAN+rVV10, with HSE06 for the gap that is marked so", "program": "dft", "known_error": "In our tests its exfoliation energies lay within the wide scatter of measurements for three crystals and 35% under the one measurement for a fourth, the gaps of 11 monolayers were on average a fifth narrower than tunnelling spectra give on a substrate (which itself narrows them), and the ionisation energies of three dichalcogenides were within 0.15 eV of the usual values on a substrate, so that with the narrow gaps their affinities came out 0.4 to 0.6 eV too large, while wide-gap BN's ionisation energy was 1.5 eV too small. Those tests were all without HSE06."}, "notes": ["The layer's other figures leave out spin–orbit coupling.", "The layer was relaxed with about 14 Å of vacuum between its images, keeping its symmetry, and wasn't tested for distortions or unstable vibrations. Its cell is converged to about 0.3% by its stress, with any steps made between relaxations in fixed cells.", "The space group and the ground state are the bulk crystal's, as are the sizes of the errors in the later notes, though their warnings about the method hold for the layer too.", "The remaining notes are on the crystal's structure and ground state.", "The ground state's two gaps alone don't show whether spin–orbit coupling has inverted the bands.", "Without spin–orbit coupling, the gap in r²SCAN+rVV10 of a compound of Pb, Bi or Po can be far wider than the real one, as it is in PbTe and Bi₂Te₃.", "With spin–orbit coupling a gap in r²SCAN+rVV10 is usually too narrow, unless the bands are inverted, so it needn't be nearer the real one than the gap without."], "caution": "Some of these results are doubtful; see the notes after them.", "structure": {"free_layer": {"layer_group_in_its_standard_setting": "p4/nmm", "cell": {"a": 4.021, "b": 4.021, "gamma": 90.0}, "columns": ["element", "x", "y", "height_Å"], "atoms": [["Ca", 0.5, 0.5, -1.273], ["Ca", 0.0, 0.0, 1.273], ["Bi", 0.0, 0.0, -5.177], ["Bi", 0.5, 0.5, 5.177], ["Se", 0.5, 0.5, -5.774], ["Se", 0.0, 0.0, -2.556], ["Se", 0.5, 0.5, 2.556], ["Se", 0.0, 0.0, 5.774], ["F", 0.0, 0.5, 0.0], ["F", 0.5, 0.0, 0.0]], "relaxed_in": "r²SCAN+rVV10"}, "bulk_crystal": {"origin_choice": 2, "cell": {"a": 4.04, "c": 14.39}, "sites": [["Ca", "2c", 0.25, 0.25, 0.0877], ["Bi", "2c", 0.25, 0.25, 0.64], ["Se", "2c", 0.25, 0.25, 0.398], ["Se", "2c", 0.25, 0.25, 0.8228], ["F", "2a", 0.75, 0.25, 0]], "relaxed_in": "r²SCAN+rVV10", "starting_structure": "a calculated one from the Alexandria database"}}, "values": {"exfoliation_energy_meV_per_Å2": 32.9, "exfoliation_energy_meV_per_atom": 54, "layer_band_gap_eV": 1.01, "layer_gap_is_direct": true, "layer_valence_top_at": "X", "layer_conduction_bottom_at": "X", "layer_band_gap_hse06_eV": 1.14, "layer_band_gap_with_spin_orbit_eV": 0.33, "layer_ionisation_energy_eV": 5.18, "layer_electron_affinity_eV": 4.17, "layer_magnetic_order": "none", "layer_thickness_between_outermost_nuclei_Å": 11.55, "layer_strain_when_freed_percent": -0.5, "layer_spacing_in_the_crystal_Å": 14.39, "shortest_contact_between_layers_Å": 3.48}, "ground_state": {"method": "r²SCAN+rVV10", "program": "dft", "energy_above_hull_meV_per_atom": 48, "magnetic_order": "none"}, "notes_on_the_results": {"notes": ["Where the edges lie is less sure than the gap, since other valleys may come close.", "In HSE06, by the DFT code, at the same positions and without spin–orbit coupling, the layer's gap is 1.14 eV, direct or nearly so. The crystal's gap in HSE06 is 0.99 eV.", "In the DFT code's r²SCAN+rVV10, the layer's gap is 0.33 eV with spin–orbit coupling and 1.01 eV without. The gaps alone don't show whether it has inverted the bands.", "The shortest contact between the crystal's layers is Bi–Se, which may be partly a chemical bond, unlike those in the van der Waals crystals of our tests."]}, "run_times": {"this_property": ["r²SCAN+rVV10 single point, 8 runs (10 atoms): from 9 s (36 k-points, cell with vacuum) to 23 s (192 k-points) on 4 vCPUs (AMD EPYC), summing to 2.1 min.", "r²SCAN+rVV10 single point (10 atoms, 192 k-points): 11 s on 16 vCPUs (AMD EPYC).", "r²SCAN+rVV10 relaxation in a fixed cell, 3 runs (10 atoms, 64 k-points, cell with vacuum): from 8 s (5 steps) to 11 s (6 steps) on 16 vCPUs (AMD EPYC), summing to 29 s.", "r²SCAN+rVV10 single point with band energies, 2 runs (10 atoms, bands at 35 k-points, cell with vacuum): 8 s (32 k-points) and 10 s (36 k-points) on 16 vCPUs (AMD EPYC).", "r²SCAN+rVV10 single point with band energies, 10 runs (10 atoms, cell with vacuum): from 10 s (36 k-points, bands at 8 k-points) to 25 s (32 k-points, bands at 28 k-points) on 4 vCPUs (AMD EPYC), summing to 2.9 min.", "HSE06 single point with band energies (10 atoms, 50 k-points, bands at 2 k-points): 27 s on 16 vCPUs (AMD EPYC).", "HSE06 single point with band energies (10 atoms, 98 k-points, bands at 6 k-points): 36 s on 16 vCPUs (AMD EPYC).", "r²SCAN+rVV10+SOC single point with band energies, 2 runs (10 atoms, 25 k-points, cell with vacuum): 11 s (with a search for the band edges over many further k-points) and 12 s (bands at 9 k-points) on 16 vCPUs.", "Together these used 58 vCPU-minutes."]}}